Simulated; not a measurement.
{"formula": "In3Ga3Sn8", "space_group": "Immm", "property": "Mössbauer parameters", "of": {"nucleus": "119Sn"}, "method": {"name": "r²SCAN", "program": "dft", "known_error": "In our tests its isomer shifts missed 27 measured ones by 0.12 mm/s on average, and its splittings were typically a quarter off, and too large for tin(II)."}, "notes": ["The parameters are for atoms at rest. Velocities are for the γ ray of 23.87 keV. The splitting has the sign of eQVzz, for the excited level's tabulated quadrupole moment Q of −132 mb (Stone, IAEA, INDC(NDS)-0833, 2021). A site's number counts its element's sites in the structure's order.", "The isomer shift is against CaSnO₃ or SnO₂, from the density at the nucleus by a straight line that is fitted to the measured shifts of 27 sites. How well it ranks similar crystals hasn't been tested.", "Spin–orbit coupling is left out, which can move the gradients at and beside In and Sn. In our tests it moved some heavy elements' by next to nothing, and Bi's in Bi₂Se₃ by over half.", "The remaining notes are on the crystal's structure and ground state.", "r²SCAN puts grey tin, the reference for Sn, about 0.1 eV per atom too far below white tin, the metal (against the real difference in Mehl et al., arXiv:2010.07168). So a metal's formation energy can be about 0.1 eV too high for each Sn atom, as our fit to measured intermetallics also finds, with a wide scatter. That changes its energy above the hull only where elemental Sn is a competing phase."], "caution": "The crystal's structure or ground state is in some doubt; see the notes after the results.", "values": {"sites": {"Sn1": {"isomer_shift_mm_per_s": 2.72, "quadrupole_splitting_mm_per_s": -0.36, "Vzz_1e21_V_per_m2": 4.29, "asymmetry": 0.08, "Vzz_axis": "at 16° to its shortest bond (to Ga)"}, "Sn2": {"isomer_shift_mm_per_s": 2.71, "quadrupole_splitting_mm_per_s": -0.26, "Vzz_1e21_V_per_m2": 2.95, "asymmetry": 0.64, "Vzz_axis": "along c (towards a neighbouring Sn)"}}, "mean_isomer_shift_mm_per_s": 2.72}, "structure": {"cell": {"a": 4.261, "b": 11.953, "c": 14.371}, "sites": [["In", "2a", 0, 0, 0], ["In", "4i", 0, 0, 0.2324], ["Ga", "2d", 0.5, 0, 0.5], ["Ga", "4h", 0, 0.1332, 0.5], ["Sn", "8l", 0, 0.3445, 0.1593], ["Sn", "8l", 0, 0.3363, 0.3872]], "relaxed_in": "r²SCAN", "starting_structure": "a calculated one from the Alexandria database"}, "ground_state": {"method": "r²SCAN", "program": "dft", "energy_above_hull_meV_per_atom": 135, "magnetic_order": "none"}, "notes_on_the_results": {"notes": ["At Sn1, a coarser mesh of k-points changes the quadrupole splitting by 0.03 mm/s.", "At Sn2, a coarser mesh of k-points changes the quadrupole splitting by 0.03 mm/s.", "By Löwdin's projections, Sn1's valence shell holds 1.55 s and 2.30 p electrons, of which the p orbital along the axis of Vzz holds 0.72 electrons, and the two across it 0.79 each on average; Sn2's valence shell holds 1.56 s and 2.35 p electrons, of which the p orbital along the axis of Vzz holds 0.77 electrons, and the two across it 0.79 each on average. These counts move charge from anions to cations, so they compare only between sites with like neighbours, and to about 0.03 electron. In our tests an imbalance of under 0.2 electron followed the gradient poorly. In a few test crystals an s electron was worth about +3.6 mm/s of shift, and a p electron −0.4.", "The remaining notes are on the crystal's structure and ground state.", "The crystal's relaxation moved far from the starting structure."]}, "run_times": {"this_property": ["r²SCAN single point with electric field gradients, 2 runs (14 atoms): 14 s (576 k-points) and 19 s (288 k-points) on 16 vCPUs (AMD EPYC).", "r²SCAN single point (14 atoms, 288 k-points): 26 s on 16 vCPUs (Intel Xeon).", "Together these used 16 vCPU-minutes."]}}